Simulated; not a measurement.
{"formula": "Ti2VPt", "space_group": "P4_2/mmc", "property": "magnetocrystalline anisotropy and orbital moments", "method": {"name": "r²SCAN with spin–orbit coupling, in the projected form, by second variation, summed by tetrahedra", "program": "dft", "known_error": "On 20 ferromagnetic metals in our tests, given their measured structures and orders, it had the measured easy direction for 16 and the anisotropy constant within a factor of two for 10, but another order can reverse its sign. r²SCAN has no unique form for spins that can tilt. On 60 random magnets with small cells, in the DFT code but with smearing, older PAW data and coarser k-meshes, the spin–orbit part in its multicollinear form, which we trust less, differed from the projected form's by a median of 21%, and had the other sign for 6. In the projected form, second variation came within 10% of self-consistent runs for 56 of the 58 of those that had both."}, "notes": ["With so heavy an element, second variation can be a third off a self-consistent result.", "The anisotropy is for 0 K, and includes the dipolar energy. We haven't tested the orbital moments against measurements."], "caution": "The crystal's structure or ground state is in some doubt; see the notes after the results.", "structure": {"cell": {"a": 4.959, "c": 4.913}, "sites": [["Ti", "4j", 0.2538, 0, 0], ["V", "2f", 0.5, 0.5, 0.25], ["Pt", "2c", 0, 0.5, 0]], "relaxed_in": "r²SCAN", "starting_structure": "a calculated one from the Open Quantum Materials Database"}, "values": {"anisotropy_constant_MJ_per_m3": -1.13, "anisotropy_energy_meV_per_magnetic_atom": -0.43, "easy_plane_at_right_angles_to": "c", "direction_is_clear_of_the_k_point_error": true, "orbital_moments_μB": {"spins along c": {"V": -0.034}, "spins along a": {"V": -0.016}}}, "ground_state": {"method": "r²SCAN", "program": "dft", "energy_above_hull_meV_per_atom": 11, "magnetic_order": "antiferromagnetic", "kind_of_order_is_decided_in_this_method": false}, "notes_on_the_results": {"notes": ["In the calculated order, spins are opposed in all of the V–V pairs at 2.46 Å. The real crystal's pattern can be another.", "Spin–orbit coupling is added to the collinear state by second variation. In r²SCAN the spin moments within atomic spheres are V ±0.79 μB.", "The spins lie in the plane at right angles to c. Along c they cost 0.43 meV per magnetic atom more, so K = −1.13 MJ/m³, to within about 0.12 from the k-points and how they are summed.", "In meV per magnetic atom, the energy along a less that along c is made of −0.51 from spin–orbit coupling in second variation with smearing, +0.09 from removing the smearing and −0.01 from the dipolar fields between the atoms (without a sample's shape). Half the change in each element's spin–orbit energy is Ti +0.00, V +0.00, Pt −0.52. That splits what two elements cause together equally between them, and would add up to the first part if second order were exact.", "Orbital moments are means over a site's atoms, projected on orthogonalised (Löwdin) atomic orbitals, in second variation, and positive where parallel to the atom's spin.", "The dipolar part is summed over the spin density of the run without spin–orbit coupling. It leaves out each atom's field on itself, taking an atom to be all the points that lie nearest to it.", "In its projected form, r²SCAN sees the spin density only along the direction that is being tested, so a tilt of the spins away from that direction has no exchange field.", "The finest k-mesh has 11,664 points. The directions' energies are summed on it by tetrahedra, which have no smearing but converge more slowly with the k-mesh. The density, the spin and orbital moments and the elements' shares have a Gaussian smearing of 0.1 eV. The PAW data and the cutoff, of 627 eV, are the defaults of the DFT code.", "The remaining notes are on the crystal's structure and ground state.", "The crystal lies 11 meV per atom above another structure of this formula, one from OQMD in space group Ama2.", "The magnetic order is undecided, since the lowest states are too close to rank with confidence. DFT often gives a metal weak moments that the real one lacks, so this one's may not be real."]}, "run_times": {"this_property": ["r²SCAN single point (8 atoms, 432 k-points, spin-polarised): 2.1 min on 4 vCPUs (Intel Xeon).", "NumPy and SciPy, dipolar sum over the spin density: 10 s on 4 vCPUs (Intel Xeon).", "r²SCAN single point with force-theorem magnetic anisotropy, continued from the converged state, 2 runs (8 atoms, 432 k-points, spin-polarised): 14 min (3,456-point k-mesh for the non-self-consistent bands) and 30 min (11,664-point k-mesh for the non-self-consistent bands) on 4 vCPUs (Intel Xeon).", "Together these used 3.1 vCPU-hours."]}}